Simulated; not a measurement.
{"material": "amorphous Si₆₀Al₄₀ oxide", "nominal_atomic_percent": {"Al": 14.29, "O": 64.29, "Si": 21.43}, "how_its_cells_were_made": "The learned potential PET-MAD-S 1.6 cooled 6 melts of about 98 atoms (starting temperature 3700 to 4400 K) at 82 to 97 K/ps, with its pressure corrected to DFT's, to 45% of their starting temperature, and then to 300 K in a few ps. VASP, in r²SCAN+rVV10 without spin, then relaxed each glass's atoms and volume at 0 K. Springs kept the hot anions from pairing. So fast a quench leaves more disorder than a real glass has, and the composition may really crystallise or unmix.", "cell": "Number 3 of 6. One cell's values scatter about the glass's.", "atoms_in_the_cell": {"Al": 14, "O": 63, "Si": 21}, "structure": {"method": "A learned potential's quench, last relaxed in r²SCAN+rVV10 by our DFT code.", "cubic_cell_side_angstrom": 11.092, "positions_angstrom": {"Al": [[9.17, 5.17, 1.98], [4.81, 2.51, 3.13], [10.62, 10.55, 2.12], [7.61, 2.35, 1.87], [8.22, 2.03, 7.0], [5.93, 7.33, 9.51], [9.65, 8.29, 6.06], [9.32, 8.33, 3.28], [2.67, 3.91, 5.08], [5.26, 7.26, 6.63], [1.43, 9.44, 0.24], [10.14, 7.16, 0.53], [7.29, 4.9, 6.23], [10.41, 2.03, 8.72]], "O": [[2.28, 5.57, 4.95], [10.13, 5.37, 0.43], [7.78, 0.84, 5.82], [1.87, 5.35, 1.82], [2.13, 10.48, 7.22], [10.58, 3.4, 9.72], [5.48, 1.71, 4.69], [10.79, 9.31, 3.46], [5.86, 5.76, 6.16], [10.01, 2.45, 6.99], [10.02, 7.14, 4.74], [8.88, 7.46, 7.31], [7.45, 1.99, 0.18], [6.1, 0.57, 9.4], [10.65, 4.78, 5.9], [7.45, 6.6, 9.35], [10.27, 1.06, 2.43], [10.73, 10.21, 0.37], [8.5, 9.05, 4.81], [3.2, 3.41, 3.32], [9.11, 3.27, 2.06], [8.32, 4.86, 7.62], [3.18, 9.35, 0.34], [1.91, 7.79, 3.52], [5.2, 5.73, 2.88], [1.37, 9.74, 9.62], [8.92, 9.66, 1.9], [2.09, 7.97, 6.17], [0.78, 3.03, 2.43], [4.8, 7.38, 8.26], [8.25, 5.12, 4.81], [0.83, 7.58, 0.56], [5.12, 4.33, 0.65], [9.22, 8.24, 10.68], [4.57, 2.57, 9.92], [1.39, 2.94, 5.75], [7.5, 5.32, 1.46], [4.86, 1.58, 7.4], [4.41, 8.15, 2.27], [8.25, 10.7, 10.51], [0.67, 1.02, 8.75], [6.57, 7.82, 3.76], [8.52, 1.56, 8.76], [6.8, 3.11, 6.52], [10.16, 2.57, 4.49], [6.24, 10.36, 4.33], [1.28, 5.35, 10.31], [5.57, 8.06, 11.0], [4.2, 7.37, 4.8], [2.73, 3.2, 0.66], [4.7, 1.83, 1.53], [10.94, 9.36, 6.41], [4.19, 3.57, 5.8], [1.83, 10.12, 4.72], [7.51, 1.15, 3.09], [1.41, 10.12, 2.03], [6.32, 3.42, 2.73], [10.12, 6.01, 9.12], [6.26, 8.64, 6.29], [10.35, 4.99, 3.29], [3.31, 0.44, 9.21], [3.36, 6.76, 0.22], [9.38, 7.05, 2.11]], "Si": [[2.12, 3.77, 2.03], [1.43, 9.49, 6.2], [1.87, 6.25, 0.45], [9.16, 9.68, 0.25], [10.91, 3.19, 5.78], [6.86, 8.98, 4.88], [4.31, 2.92, 0.38], [10.81, 4.92, 10.08], [8.67, 6.26, 8.36], [10.38, 2.57, 2.88], [5.11, 7.26, 3.39], [7.54, 0.97, 10.04], [9.81, 5.51, 4.7], [5.28, 2.53, 6.2], [1.35, 9.3, 3.42], [2.54, 7.12, 4.87], [6.07, 4.83, 1.87], [1.82, 10.97, 8.75], [6.91, 0.71, 4.48], [4.15, 8.15, 0.65], [4.66, 1.24, 8.99]]}}, "density": {"method": "The volume that VASP's r²SCAN+rVV10 gave after the learned potential's quench.", "known_error": "It was 4% from the measured density (root mean square) in 45 oxide glasses and dense films.", "g_per_cm3": 2.4}, "thermal_conductivity": {"method": "Calculated by the harmonic theory of Allen and Feldman, in r²SCAN+rVV10 without spin, by our plane-wave PAW DFT code. That relaxed the cell's atoms again at its volume, to 0.003 eV/Å, and found its force constants by perturbation theory, at 500 eV and Γ. They were interpolated to 4×4×4 wavevectors, with the long-ranged forces of the Born charges. A mode's diffusivity sums its couplings to the others by the heat flux, and we gave that sum's delta function a Gaussian's standard deviation of 1.5 meV, which is four spacings of the lower half of the modes. The modes have Bose–Einstein statistics, and the structure is frozen at every temperature. Anharmonicity, the long free paths of sound waves, any electrons' heat and a film's interfaces are left out.", "known_error": "It usually reads low, and it failed its check on films. For about 55 bulk oxide glasses at room temperature, it gave a median 0.8 of the measured value, and 0.65 to 1.1 for eight in ten. About a quarter of those were measured as diffusivities, which we multiplied by our own heat capacities. For 19 oxide and nitride films the median was 0.8 too, but that range was 0.5 to 1.6, and it predicted the changes between one laboratory's films no better than assuming none. In–Zn and In–Ga–Zn oxides read 0.45 to 0.75, and no oxide of Hf or Zr could be checked. Other temperatures are nearly unchecked, and the cold values can be much lower still, as Si₃N₄'s was at 100 K.", "at_300_k_w_per_m_k": 0.869, "along_x_y_and_z_at_300_k_w_per_m_k": [0.93, 0.795, 0.884], "by_temperature_w_per_m_k": {"100 K": 0.411, "150 K": 0.585, "200 K": 0.709, "250 K": 0.8, "300 K": 0.869, "400 K": 0.964, "500 K": 1.02, "600 K": 1.06}}, "dielectric_response": {"method": "Perturbation theory in r²SCAN+rVV10 by our DFT code, on a shifted 2×2×2 mesh, with the ions' part from the harmonic modes at Γ. One soft mode can dominate that part in a cell.", "known_error": "These weren't themselves checked against measurements. In 356 oxide cells both constants were a median 2% above those of a method in VASP, whose static constant erred by about 25% against measured oxides. That one was 1.6 to 1.8 times too high for five of nine films with much La or Zr, and only 0.4 to 0.6 of the four highest measured constants, those of Nb₂O₅, SrTa₂O₆, LaLuO₃ and a bismuth borate.", "electronic_dielectric_constant": 2.29, "static_dielectric_constant": 4.7, "mean_born_charges_e": {"Al": 2.65, "O": -1.63, "Si": 3.14}}, "run_times": ["r²SCAN+rVV10 relaxation, perturbation theory with a field and Allen–Feldman sums in our DFT code (98 atoms): 407 s on 16 vCPUs (AMD EPYC)."]}